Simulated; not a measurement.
{"formula": "SnB2O3F2", "space_group": "P31m", "property": "Seebeck coefficient against doping and temperature", "of": {"carriers": "electrons"}, "method": {"name": "Boltzmann equation at a constant relaxation time, on HSE06's bands with spin–orbit coupling, as our own script fitted them to its levels and r²SCAN's", "program": "The DFT code and BoltzTraP2 26.3.1"}, "notes": ["BoltzTraP2 interpolated the bands from 139 k-points that symmetry leaves distinct, and misses further points near the edges by about 1 meV.", "Each mass is that of one parabolic band with as many electrons and the same conductivity or Seebeck coefficient.", "The values without an axis are for grains of all orientations side by side.", "While one sign of carrier conducts, the coefficient depends on how the relaxation time changes with energy, and not on its length. The second set of values has scattering in proportion to the density of states, which in doped crystals missed measurements by more, nearly always falling short, and sometimes had the wrong sign.", "Doping only moves the Fermi level in the static crystal's bands, which is crude at 10²¹ per cm³. Phonon drag and polarons are left out, and whether the crystal can be so doped or so heated isn't calculated.", "The remaining notes are on the crystal's structure and ground state.", "The gap in r²SCAN is typically 20 to 30% too narrow, by our tests."], "caution": "Some of these results are doubtful; see the notes after them.", "structure": {"cell": {"a": 4.509, "c": 4.78}, "sites": [["Sn", "1a", 0, 0, 0], ["B", "2b", "1/3", "2/3", 0.3987], ["O", "3c", 0.3941, 0, 0.2948], ["F", "2b", "1/3", "2/3", 0.6945]], "relaxed_in": "r²SCAN", "starting_structure": "a calculated one from the Open Quantum Materials Database"}, "values": {"net_doping_per_cm3": [1e+18, 1e+19, 1e+20, 1e+21], "seebeck_coefficient_microvolt_per_K": {"300 K": [-611, -414, -223, -77], "600 K": [-706, -508, -312, -136], "900 K": [-757, -558, -361, -173]}, "seebeck_coefficient_with_scattering_by_density_of_states_microvolt_per_K": {"300 K": [-554, -357, -171, -35], "600 K": [-644, -446, -251, -80], "900 K": [-697, -499, -302, -120]}, "seebeck_coefficient_by_axis_microvolt_per_K": {"a": {"300 K": [-611, -413, -222, -75], "600 K": [-702, -504, -308, -130], "900 K": [-751, -552, -355, -166]}, "c": {"300 K": [-612, -415, -224, -81], "600 K": [-712, -514, -319, -145], "900 K": [-766, -568, -371, -184]}}, "conductivity_over_relaxation_time_1e18_per_ohm_m_s": {"300 K": [0.023, 0.23, 2.2, 19], "600 K": [0.02, 0.2, 2.0, 18], "900 K": [0.017, 0.17, 1.7, 15]}, "conductivity_over_relaxation_time_by_axis_1e18_per_ohm_m_s": {"a": {"300 K": [0.022, 0.22, 2.1, 18], "600 K": [0.019, 0.19, 1.8, 16], "900 K": [0.016, 0.16, 1.6, 14]}, "c": {"300 K": [0.025, 0.25, 2.4, 22], "600 K": [0.022, 0.22, 2.2, 20], "900 K": [0.02, 0.2, 2.0, 18]}}, "fermi_level_above_the_conduction_band_bottom_eV": {"300 K": [-0.12, -0.06, 0.01, 0.13], "600 K": [-0.3, -0.18, -0.06, 0.1], "900 K": [-0.5, -0.32, -0.14, 0.07]}, "conductivity_mass_in_electron_masses": {"300 K": [1.2, 1.2, 1.3, 1.4], "600 K": [1.4, 1.4, 1.4, 1.6], "900 K": [1.6, 1.6, 1.7, 1.8]}, "seebeck_mass_in_electron_masses": {"300 K": [2.5, 2.5, 2.5, 2.7], "600 K": [2.6, 2.6, 2.6, 2.7], "900 K": [2.6, 2.6, 2.6, 2.5]}, "highest_power_factor_over_relaxation_time_1e10_W_per_m_K2_s": {"300 K": 13, "600 K": 33, "900 K": 46}, "doping_at_that_power_factor_per_cm3": {"300 K": 3e+20, "600 K": 8e+20, "900 K": 1e+21}, "seebeck_coefficient_at_that_power_factor_microvolt_per_K": {"300 K": -137, "600 K": -151, "900 K": -173}, "gap_of_these_bands_eV": 5.71}, "ground_state": {"method": "r²SCAN", "program": "dft", "energy_above_hull_meV_per_atom": 0, "magnetic_order": "none"}, "notes_on_the_results": {"notes": ["The bands are r²SCAN's, corrected by a fit to HSE06's own levels at 61 k-points. Near the edges the fit misses a point that is left out of it by about 1 meV, on average.", "The bands have a gap of 5.71 eV, against a gap of 4.94 eV in r²SCAN with spin–orbit coupling.", "Within 0.3 eV of their bottom, the conduction bands have minima at M (3 valleys). Valleys with a barrier of under 15 meV between them count as one.", "The highest power factor is sought among the dopings of 10¹⁷ to 10²¹ per cm³ that give the coefficient the carriers' own sign, and leave the Fermi level within 0.5 eV of the gap. At 900 K it is still rising at one of those limits."], "on_the_method": {"known_error": "In our only tests with gaps over 1 eV in r²SCAN, on three oxides and TiCoSb, whose gaps reach 2.2 eV, it fell short of all 14 measured coefficients, typically by a third."}}, "run_times": {"this_property": ["r²SCAN+SOC single point with band energies, 2 runs (8 atoms, 5×5×5 k-mesh): 10 s (bands at 102 k-points) and 11 s (bands at 65 k-points) on 16 vCPUs (AMD EPYC).", "r²SCAN+SOC single point with band energies, 2 runs (8 atoms, 5×5×5 k-mesh): 13 s (bands at 13 k-points) and 16 s (bands at 16 k-points) on 4 vCPUs (AMD EPYC).", "Gaussian-process model of a hybrid's correction to the bands, 3 runs: 1 s each on 4 vCPUs, summing to 3 s.", "HSE06+SOC single point with band energies, 2 runs (8 atoms, 4×4×4 k-mesh, light settings): 61 s (bands at 28 k-points) and 63 s (bands at 20 k-points) on 16 vCPUs (AMD EPYC).", "BoltzTraP2, band interpolation and Boltzmann transport (8 atoms, 6 bands, 139 irreducible k-points): 3 s on 4 vCPUs (AMD EPYC).", "BoltzTraP2, band interpolation and search for valleys (8 atoms, 6 bands, 139 irreducible k-points): 2 s on 4 vCPUs (AMD EPYC).", "Together these used 41 vCPU-minutes."]}}